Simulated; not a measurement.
{"material": "Co(0001) on LaScO₃(001) (orthorhombic perovskite structure)", "family": "metal films on oxides and halides", "design": {"metal": "Co(0001)", "substrate": "LaScO3(001)"}, "interface": "Co(0001) on LaScO₃(001) (orthorhombic perovskite structure)", "metal_structure": "hcp", "model": "A clean film on a clean face, at 0 K. It is strained to a common cell with at least six of its atoms to a layer, and never to a smaller one or a multiple of that, even where the two lattices match, so it usually meets the face at many different sites. The work of adhesion is the work to part them, or twice the metal's surface energy if that is less. The contact angle follows from it by the Young–Dupré equation.", "method": "r²SCAN+rVV10 with PAW at 450 eV, in the DFT code. The learned potential PET-MAD searched for the face's reconstruction and the film's placing, and DFT relaxed the lowest that it found, with the ceramic's lower half held and the film's outer layers rigid. There is no dipole correction. Each material's crystal and surface energy, and an insulator's band edges, were calculated once beforehand, and aren't among this design's timed runs.", "check_against_measurements": {"summary": "The work of adhesion was compared with published wetting, mostly read at second hand (Harding 1970, Ogino 1973, Li 1992, Gladkikh 2015, and others). Nearly all is of liquid drops, whose works were divided by 0.78, the median ratio of the liquids' measured tensions to the calculated surface energies. On 46 pairs, changes were 0.73 J/m² off, against 0.84 for predicting none, but changes of substrate alone were no better than predicting none, and Fe, Co and Ni on silica came out about 1 J/m² too low. So the least change is supported only for a change of metal. A single contact angle, fitted to all pairs, does better, at 0.60. Pairs that reacted in the laboratory were left out, though some are allowed here, such as Ti on MgO. The angle was not scored, and the height and the barrier are unchecked. Three pairs that were found later, on Y₂O₃ and BaTiO₃, were missed by 0.4 to 0.6 J/m², and leave those figures nearly as they are. Only 16 of the listed crystals were compared, so the rest are unchecked, as are films of Sb, Bi and compounds.", "properties": {"work of adhesion": {"bar": "missed, with an error in a change of 0.73 J/m² where at most 0.45 was allowed, and 73% of signs right where 80% were needed", "least_change_taken_as_resolved": "0.8 J/m²"}}, "failed": {"a work of adhesion's change between two substrates": "an error in a change of 0.68 J/m², against a bar of 0.45 and 0.60 for predicting no change"}}, "known_limit": "The work to part is the strained film's, while the metal's surface energy is the unstrained one. The contact angle, the cap on the work of adhesion and any interface energy therefore mix the two, and may be biased where the strain changes the film's area by over 5%, as it does in this cell. The size of that bias wasn't calculated.", "warnings": ["The pair was screened for reactions by a potential with no spin, which can miss this metal's."], "caution": "Some of these results are doubtful; see the notes after them.", "work_of_adhesion_J_per_m2": 1.51, "work_to_part_J_per_m2": 1.51, "work_to_part_before_sides_relax_J_per_m2": 2.06, "work_to_part_by_PET_MAD_J_per_m2": 1.67, "given_back_as_sides_relax_J_per_m2": {"film": 0.25, "ceramic": 0.3}, "contact_angle_degrees": 114, "metal_surface_energy_J_per_m2": 2.55, "ceramic_surface_energy_mean_of_both_faces_J_per_m2": 1.52, "first_layer_above_highest_ceramic_atom_angstrom": 1.73, "first_layer_to_nearest_ceramic_atom": {"Co–O": {"least_angstrom": 1.89, "mean_angstrom": 2.72, "film_atoms": 28, "film_atoms_near_the_least": 11, "near_means_within_angstrom": 0.35}, "Co–La": {"least_angstrom": 3.04, "mean_angstrom": 3.54, "film_atoms": 28, "film_atoms_near_the_least": 12, "near_means_within_angstrom": 0.35}, "Co–Sc": {"least_angstrom": 2.9, "mean_angstrom": 3.55, "film_atoms": 28, "film_atoms_near_the_least": 10, "near_means_within_angstrom": 0.35}}, "in_the_top_angstrom_of_a_cell_of_the_bare_face": "3 O, 2 La and 2 Sc", "area_angstrom2": 139.9, "film_principal_strains": [0.0044, -0.0546], "angle_as_laid_between_film_shortest_in_plane_bond_and_face_shortest_repeat_degrees": 0.0, "k_mesh": [3, 2, 1], "electron_barrier_with_HSE06_edges_eV": 2.4, "ceramic_HSE06_gap_on_its_mesh_eV": 5.86, "barrier_range_over_the_middle_atoms_eV": 0.44, "barrier_definition": "The bulk's HSE06 conduction edge, lined up on the electrostatic potential at the slab's middle atoms, less the slab's r²SCAN+rVV10 Fermi level. The range is the span of those atoms' line-ups. That span is between single sites of a thin, relaxed slab, and isn't the mean's error. In 173 test designs the innermost atoms alone moved the mean by at most about 0.25 eV.", "bulk_HSE06_and_r2SCAN_edges_seconds_on_16_CPUs": 309, "crystals": ["LaScO₃ is indexed in Pnma, with a = 5.776 Å, b = 8.071 Å, c = 5.665 Å, as DFT relaxed it. It started from the Crystallography Open Database's entry 1532823, which PET-MAD relaxed first."], "structure_relaxed_by_PET_MAD": {"cell_angstrom": [[0.0, 8.071, 0.0], [-17.327, 0.0, 0.0], [0.0, 0.0, 28.988]], "elements": ["O", "O", "O", "O", "O", "O", "O", "O", "O", "La", "La", "La", "Sc", "Sc", "Sc", "Sc", "Sc", "Sc", "La", "La", "La", "O", "O", "O", "O", "O", "O", "O", "O", "O", "O", "O", "O", "O", "O", "O", "O", "O", "O", "La", "La", "La", "Sc", "Sc", "Sc", "Sc", "Sc", "Sc", "La", "La", "La", "O", "O", "O", "O", "O", "O", "O", "O", "O", "O", "O", "O", "O", "O", "O", "O", "O", "O", "La", "La", "La", "Sc", "Sc", "Sc", "Sc", "Sc", "Sc", "La", "La", "La", "O", "O", "O", "O", "O", "O", "O", "O", "O", "O", "O", "O", "O", "O", "O", "O", "O", "O", "La", "La", "La", "Sc", "Sc", "Sc", "Sc", "Sc", "Sc", "La", "La", "La", "O", "O", "O", "O", "O", "O", "O", "O", "O", "Co", "Co", "Co", "Co", "Co", "Co", "Co", "Co", "Co", "Co", "Co", "Co", "Co", "Co", "Co", "Co", "Co", "Co", "Co", "Co", "Co", "Co", "Co", "Co", "Co", "Co", "Co", "Co", "Co", "Co", "Co", "Co", "Co", "Co", "Co", "Co", "Co", "Co", "Co", "Co", "Co", "Co", "Co", "Co", "Co", "Co", "Co", "Co", "Co", "Co", "Co", "Co", "Co", "Co", "Co", "Co", "Co", "Co", "Co", "Co", "Co", "Co", "Co", "Co", "Co", "Co", "Co", "Co", "Co", "Co", "Co", "Co", "Co", "Co", "Co", "Co", "Co", "Co", "Co", "Co", "Co", "Co", "Co", "Co", "Co", "Co", "Co", "Co", "Co", "Co", "Co", "Co", "Co", "Co", "Co", "Co", "Co", "Co", "Co", "Co", "Co", "Co", "Co", "Co", "Co", "Co", "Co", "Co", "Co", "Co", "Co", "Co"], "positions_angstrom": [[-7.838, 4.114, 5.5], [-2.062, 4.114, 5.5], [-13.614, 4.114, 5.5], [-7.838, 8.003, 5.502], [-2.063, 8.003, 5.502], [-13.614, 8.003, 5.502], [-5.505, 2.022, 5.806], [-17.057, 2.022, 5.806], [-11.281, 2.022, 5.806], [-8.854, 6.058, 6.321], [-3.078, 6.058, 6.321], [-14.63, 6.058, 6.321], [-11.798, 0.083, 6.372], [-6.022, 0.083, 6.372], [-0.246, 0.083, 6.372], [-11.798, 3.96, 6.371], [-6.022, 3.96, 6.371], [-0.246, 3.96, 6.371], [-8.867, 2.023, 6.149], [-3.091, 2.023, 6.149], [-14.643, 2.023, 6.149], [-11.402, 6.058, 6.53], [-5.626, 6.058, 6.53], [-17.178, 6.058, 6.53], [-9.921, 3.757, 7.514], [-4.145, 3.757, 7.514], [-15.696, 3.757, 7.514], [-9.921, 0.295, 7.516], [-4.145, 0.295, 7.516], [-15.697, 0.295, 7.516], [-6.886, 3.684, 8.126], [-1.11, 3.684, 8.126], [-12.662, 3.684, 8.126], [-6.885, 0.357, 8.128], [-1.109, 0.357, 8.128], [-12.661, 0.357, 8.128], [-8.427, 6.056, 8.607], [-2.651, 6.056, 8.607], [-14.203, 6.056, 8.607], [-11.298, 2.021, 9.157], [-5.522, 2.021, 9.157], [-17.074, 2.021, 9.157], [-8.675, 8.07, 9.166], [-2.899, 8.07, 9.166], [-14.451, 8.07, 9.166], [-8.675, 4.042, 9.165], [-2.899, 4.042, 9.165], [-14.451, 4.042, 9.165], [-5.967, 6.056, 9.18], [-0.192, 6.056, 9.18], [-11.743, 6.056, 9.18], [-8.848, 2.02, 9.693], [-3.073, 2.02, 9.693], [-14.624, 2.02, 9.693], [-10.372, 4.453, 10.339], [-4.596, 4.453, 10.339], [-16.147, 4.453, 10.339], [-10.372, 7.654, 10.339], [-4.596, 7.654, 10.339], [-16.147, 7.654, 10.339], [-7.474, 4.468, 10.851], [-1.7, 4.459, 10.882], [-13.281, 4.454, 10.872], [-7.475, 7.641, 10.851], [-1.701, 7.651, 10.884], [-13.28, 7.653, 10.871], [-5.952, 2.019, 11.499], [-0.194, 2.02, 11.523], [-11.796, 2.02, 11.481], [-8.896, 6.055, 11.948], [-3.142, 6.055, 11.996], [-14.649, 6.056, 11.948], [-11.552, 8.072, 12.013], [-5.784, 8.062, 12.018], [-0.02, 8.066, 12.024], [-11.552, 4.038, 12.013], [-5.784, 4.047, 12.018], [-0.02, 4.045, 12.024], [-8.417, 2.02, 12.06], [-2.675, 2.021, 12.058], [-14.2, 2.024, 12.056], [-11.351, 6.056, 12.519], [-5.57, 6.056, 12.559], [-17.087, 6.056, 12.555], [-9.808, 3.648, 13.096], [-3.978, 3.685, 13.104], [-15.625, 3.596, 13.233], [-9.806, 0.388, 13.097], [-3.976, 0.355, 13.107], [-15.62, 0.442, 13.228], [-7.031, 3.662, 13.676], [-1.178, 3.66, 13.793], [-12.774, 3.708, 13.698], [-7.024, 0.368, 13.682], [-1.168, 0.369, 13.802], [-12.765, 0.323, 13.705], [-8.547, 6.053, 14.357], [-2.617, 6.056, 14.392], [-14.29, 6.057, 14.372], [-11.456, 2.019, 14.952], [-5.698, 2.018, 14.884], [0.241, 2.023, 14.814], [-8.764, 0.014, 14.844], [-2.98, 0.007, 14.911], [-14.452, 0.003, 14.868], [-8.767, 4.021, 14.843], [-2.98, 4.03, 14.908], [-14.452, 4.038, 14.869], [-6.12, 6.055, 14.887], [-0.214, 6.061, 14.855], [-11.775, 6.059, 14.845], [-8.831, 2.018, 15.357], [-3.277, 2.021, 15.439], [-14.318, 2.02, 15.355], [-10.614, 4.211, 15.659], [-4.891, 4.244, 15.612], [-16.274, 4.216, 15.959], [-10.602, 7.897, 15.673], [-4.889, 7.864, 15.625], [-16.266, 7.928, 15.964], [-1.47, 14.13, 17.621], [-1.395, 10.084, 17.618], [-2.616, 8.066, 17.682], [-3.859, 14.13, 17.643], [-2.592, 12.137, 17.681], [-3.742, 10.114, 17.359], [-5.124, 8.067, 17.456], [-6.446, 14.138, 17.717], [-5.138, 12.146, 17.443], [-6.41, 10.098, 17.653], [-7.613, 8.074, 17.59], [-8.824, 14.119, 17.603], [-7.585, 12.137, 17.579], [-8.814, 10.108, 17.296], [-10.175, 8.06, 17.485], [-11.422, 14.137, 17.748], [-10.191, 12.156, 17.473], [-11.422, 10.091, 17.722], [-12.649, 8.076, 17.583], [-13.803, 14.116, 17.603], [-12.623, 12.11, 17.569], [-13.876, 10.106, 17.239], [-15.118, 8.051, 17.541], [-16.324, 14.134, 17.727], [-15.124, 12.143, 17.534], [-16.326, 10.096, 17.732], [-0.203, 8.065, 17.379], [-0.205, 12.114, 17.381], [-1.405, 7.45, 19.511], [-1.4, 11.479, 19.512], [-2.694, 9.491, 19.524], [-3.938, 7.451, 19.515], [-2.689, 13.509, 19.555], [-3.945, 11.469, 19.465], [-5.118, 9.465, 19.458], [-6.383, 7.485, 19.524], [-5.141, 13.49, 19.525], [-6.374, 11.487, 19.508], [-7.658, 9.484, 19.501], [-8.878, 7.456, 19.482], [-7.659, 13.496, 19.548], [-8.885, 11.47, 19.426], [-10.068, 9.463, 19.474], [-11.349, 7.487, 19.533], [-10.084, 13.491, 19.521], [-11.342, 11.496, 19.527], [-12.63, 9.474, 19.531], [-13.834, 7.45, 19.48], [-12.622, 13.493, 19.555], [-13.841, 11.463, 19.424], [-15.021, 9.453, 19.508], [-16.308, 7.453, 19.551], [-15.043, 13.486, 19.545], [-16.298, 11.484, 19.554], [-0.226, 9.451, 19.537], [-0.224, 13.485, 19.538], [-1.446, 14.142, 21.485], [-1.446, 10.106, 21.485], [-2.683, 8.088, 21.485], [-3.921, 14.142, 21.485], [-2.683, 12.124, 21.485], [-3.921, 10.106, 21.485], [-5.159, 8.088, 21.485], [-6.396, 14.142, 21.485], [-5.159, 12.124, 21.485], [-6.396, 10.106, 21.485], [-7.634, 8.088, 21.485], [-8.872, 14.142, 21.485], [-7.634, 12.124, 21.485], [-8.872, 10.106, 21.485], [-10.109, 8.088, 21.485], [-11.347, 14.142, 21.485], [-10.109, 12.124, 21.485], [-11.347, 10.106, 21.485], [-12.585, 8.088, 21.485], [-13.822, 14.142, 21.485], [-12.585, 12.124, 21.485], [-13.822, 10.106, 21.485], [-15.06, 8.088, 21.485], [-16.298, 14.142, 21.485], [-15.06, 12.124, 21.485], [-16.298, 10.106, 21.485], [-0.208, 8.088, 21.485], [-0.208, 12.124, 21.485], [-1.446, 7.416, 23.488], [-1.446, 11.452, 23.488], [-2.683, 9.434, 23.488], [-3.921, 7.416, 23.488], [-2.683, 13.47, 23.488], [-3.921, 11.452, 23.488], [-5.159, 9.434, 23.488], [-6.396, 7.416, 23.488], [-5.159, 13.47, 23.488], [-6.396, 11.452, 23.488], [-7.634, 9.434, 23.488], [-8.872, 7.416, 23.488], [-7.634, 13.47, 23.488], [-8.872, 11.452, 23.488], [-10.109, 9.434, 23.488], [-11.347, 7.416, 23.488], [-10.109, 13.47, 23.488], [-11.347, 11.452, 23.488], [-12.585, 9.434, 23.488], [-13.822, 7.416, 23.488], [-12.585, 13.47, 23.488], [-13.822, 11.452, 23.488], [-15.06, 9.434, 23.488], [-16.298, 7.416, 23.488], [-15.06, 13.47, 23.488], [-16.298, 11.452, 23.488], [-0.208, 9.434, 23.488], [-0.208, 13.47, 23.488]]}, "structure_relaxed_by_DFT": {"cell_angstrom": [[0.0, 8.071, 0.0], [-17.327, 0.0, 0.0], [0.0, 0.0, 28.988]], "elements": ["O", "O", "O", "O", "O", "O", "O", "O", "O", "La", "La", "La", "Sc", "Sc", "Sc", "Sc", "Sc", "Sc", "La", "La", "La", "O", "O", "O", "O", "O", "O", "O", "O", "O", "O", "O", "O", "O", "O", "O", "O", "O", "O", "La", "La", "La", "Sc", "Sc", "Sc", "Sc", "Sc", "Sc", "La", "La", "La", "O", "O", "O", "O", "O", "O", "O", "O", "O", "O", "O", "O", "O", "O", "O", "O", "O", "O", "La", "La", "La", "Sc", "Sc", "Sc", "Sc", "Sc", "Sc", "La", "La", "La", "O", "O", "O", "O", "O", "O", "O", "O", "O", "O", "O", "O", "O", "O", "O", "O", "O", "O", "La", "La", "La", "Sc", "Sc", "Sc", "Sc", "Sc", "Sc", "La", "La", "La", "O", "O", "O", "O", "O", "O", "O", "O", "O", "Co", "Co", "Co", "Co", "Co", "Co", "Co", "Co", "Co", "Co", "Co", "Co", "Co", "Co", "Co", "Co", "Co", "Co", "Co", "Co", "Co", "Co", "Co", "Co", "Co", "Co", "Co", "Co", "Co", "Co", "Co", "Co", "Co", "Co", "Co", "Co", "Co", "Co", "Co", "Co", "Co", "Co", "Co", "Co", "Co", "Co", "Co", "Co", "Co", "Co", "Co", "Co", "Co", "Co", "Co", "Co", "Co", "Co", "Co", "Co", "Co", "Co", "Co", "Co", "Co", "Co", "Co", "Co", "Co", "Co", "Co", "Co", "Co", "Co", "Co", "Co", "Co", "Co", "Co", "Co", "Co", "Co", "Co", "Co", "Co", "Co", "Co", "Co", "Co", "Co", "Co", "Co", "Co", "Co", "Co", "Co", "Co", "Co", "Co", "Co", "Co", "Co", "Co", "Co", "Co", "Co", "Co", "Co", "Co", "Co", "Co", "Co"], "positions_angstrom": [[-7.838, 4.114, 5.5], [-2.062, 4.114, 5.5], [-13.614, 4.114, 5.5], [-7.838, 8.003, 5.502], [-2.063, 8.003, 5.502], [-13.614, 8.003, 5.502], [-5.505, 2.022, 5.806], [-17.057, 2.022, 5.806], [-11.281, 2.022, 5.806], [-8.854, 6.058, 6.321], [-3.078, 6.058, 6.321], [-14.63, 6.058, 6.321], [-11.798, 0.083, 6.372], [-6.022, 0.083, 6.372], [-0.246, 0.083, 6.372], [-11.798, 3.96, 6.371], [-6.022, 3.96, 6.371], [-0.246, 3.96, 6.371], [-8.867, 2.023, 6.149], [-3.091, 2.023, 6.149], [-14.643, 2.023, 6.149], [-11.402, 6.058, 6.53], [-5.626, 6.058, 6.53], [-17.178, 6.058, 6.53], [-9.921, 3.757, 7.514], [-4.145, 3.757, 7.514], [-15.696, 3.757, 7.514], [-9.921, 0.295, 7.516], [-4.145, 0.295, 7.516], [-15.697, 0.295, 7.516], [-6.886, 3.684, 8.126], [-1.11, 3.684, 8.126], [-12.662, 3.684, 8.126], [-6.885, 0.357, 8.128], [-1.109, 0.357, 8.128], [-12.661, 0.357, 8.128], [-8.427, 6.056, 8.607], [-2.651, 6.056, 8.607], [-14.203, 6.056, 8.607], [-11.298, 2.021, 9.157], [-5.522, 2.021, 9.157], [-17.074, 2.021, 9.157], [-8.675, 8.07, 9.166], [-2.899, 8.07, 9.166], [-14.451, 8.07, 9.166], [-8.675, 4.042, 9.165], [-2.899, 4.042, 9.165], [-14.451, 4.042, 9.165], [-5.967, 6.056, 9.18], [-0.192, 6.056, 9.18], [-11.743, 6.056, 9.18], [-8.848, 2.02, 9.693], [-3.073, 2.02, 9.693], [-14.624, 2.02, 9.693], [-10.372, 4.453, 10.339], [-4.596, 4.453, 10.339], [-16.147, 4.453, 10.339], [-10.372, 7.654, 10.339], [-4.596, 7.654, 10.339], [-16.147, 7.654, 10.339], [-7.477, 4.46, 10.85], [-1.706, 4.449, 10.876], [-13.274, 4.46, 10.861], [-7.479, 7.651, 10.852], [-1.707, 7.66, 10.878], [-13.277, 7.653, 10.864], [-5.932, 2.018, 11.52], [-0.164, 2.017, 11.524], [-11.763, 2.018, 11.497], [-8.894, 6.054, 11.95], [-3.126, 6.053, 11.998], [-14.649, 6.052, 11.967], [-11.562, 8.066, 12.004], [-5.779, 8.059, 12.01], [-0.016, 8.064, 12.02], [-11.562, 4.043, 12.005], [-5.778, 4.051, 12.011], [-0.015, 4.042, 12.018], [-8.41, 2.021, 12.067], [-2.652, 2.018, 12.065], [-14.199, 2.017, 12.08], [-11.376, 6.054, 12.52], [-5.588, 6.054, 12.541], [-17.127, 6.053, 12.54], [-9.811, 3.66, 13.092], [-3.978, 3.687, 13.091], [-15.607, 3.642, 13.19], [-9.813, 0.38, 13.094], [-3.982, 0.346, 13.097], [-15.614, 0.391, 13.204], [-7.014, 3.683, 13.681], [-1.16, 3.655, 13.784], [-12.771, 3.68, 13.688], [-7.01, 0.352, 13.688], [-1.163, 0.378, 13.787], [-12.769, 0.35, 13.695], [-8.557, 6.058, 14.372], [-2.644, 6.054, 14.4], [-14.244, 6.052, 14.385], [-11.374, 2.022, 14.838], [-5.622, 2.021, 14.818], [0.262, 2.019, 14.824], [-8.768, 0.01, 14.817], [-2.982, 0.019, 14.876], [-14.472, -0.01, 14.854], [-8.761, 4.033, 14.818], [-2.977, 4.016, 14.879], [-14.471, 4.042, 14.85], [-6.072, 6.064, 14.852], [-0.204, 6.052, 14.836], [-11.718, 6.063, 14.84], [-8.869, 2.02, 15.26], [-3.232, 2.017, 15.369], [-14.491, 2.014, 15.296], [-10.604, 4.209, 15.664], [-4.871, 4.253, 15.589], [-16.279, 4.242, 15.909], [-10.605, 7.912, 15.673], [-4.871, 7.866, 15.616], [-16.258, 7.802, 15.954], [-1.436, 14.16, 17.768], [-1.353, 10.131, 17.78], [-2.603, 8.088, 17.862], [-3.879, 14.149, 17.849], [-2.575, 12.15, 17.828], [-3.753, 10.122, 17.511], [-5.137, 8.085, 17.495], [-6.422, 14.148, 17.886], [-5.115, 12.164, 17.461], [-6.308, 10.133, 17.824], [-7.615, 8.119, 17.767], [-8.826, 14.13, 17.801], [-7.581, 12.106, 17.719], [-8.751, 10.12, 17.227], [-10.152, 8.069, 17.564], [-11.36, 14.139, 17.936], [-10.163, 12.132, 17.548], [-11.367, 10.115, 17.876], [-12.641, 8.137, 17.748], [-13.76, 14.147, 17.744], [-12.653, 12.093, 17.702], [-13.85, 10.122, 17.202], [-15.065, 8.097, 17.693], [-16.271, 14.181, 17.832], [-15.099, 12.172, 17.682], [-16.27, 10.119, 17.914], [-0.21, 8.126, 17.499], [-0.19, 12.145, 17.481], [-1.398, 7.525, 19.746], [-1.388, 11.562, 19.741], [-2.679, 9.57, 19.719], [-3.929, 7.529, 19.724], [-2.656, 13.583, 19.784], [-3.926, 11.56, 19.643], [-5.082, 9.532, 19.673], [-6.354, 7.558, 19.736], [-5.133, 13.559, 19.746], [-6.348, 11.574, 19.734], [-7.629, 9.568, 19.697], [-8.86, 7.532, 19.697], [-7.62, 13.572, 19.802], [-8.87, 11.564, 19.61], [-10.021, 9.546, 19.661], [-11.303, 7.57, 19.732], [-10.073, 13.574, 19.778], [-11.302, 11.59, 19.736], [-12.586, 9.559, 19.734], [-13.804, 7.52, 19.724], [-12.582, 13.571, 19.786], [-13.812, 11.55, 19.656], [-14.973, 9.542, 19.709], [-16.28, 7.542, 19.7], [-15.036, 13.572, 19.736], [-16.292, 11.568, 19.724], [-0.196, 9.518, 19.755], [-0.184, 13.567, 19.7], [-1.421, 14.135, 21.797], [-1.421, 10.1, 21.797], [-2.658, 8.082, 21.797], [-3.896, 14.135, 21.797], [-2.658, 12.118, 21.797], [-3.896, 10.1, 21.797], [-5.134, 8.082, 21.797], [-6.371, 14.135, 21.797], [-5.134, 12.118, 21.797], [-6.371, 10.1, 21.797], [-7.609, 8.082, 21.797], [-8.847, 14.135, 21.797], [-7.609, 12.118, 21.797], [-8.847, 10.1, 21.797], [-10.084, 8.082, 21.797], [-11.322, 14.135, 21.797], [-10.084, 12.118, 21.797], [-11.322, 10.1, 21.797], [-12.56, 8.082, 21.797], [-13.797, 14.135, 21.797], [-12.56, 12.118, 21.797], [-13.797, 10.1, 21.797], [-15.035, 8.082, 21.797], [-16.273, 14.135, 21.797], [-15.035, 12.118, 21.797], [-16.273, 10.1, 21.797], [-0.183, 8.082, 21.797], [-0.183, 12.118, 21.797], [-1.421, 7.409, 23.801], [-1.421, 11.445, 23.801], [-2.658, 9.427, 23.801], [-3.896, 7.409, 23.801], [-2.658, 13.463, 23.801], [-3.896, 11.445, 23.801], [-5.134, 9.427, 23.801], [-6.371, 7.409, 23.801], [-5.134, 13.463, 23.801], [-6.371, 11.445, 23.801], [-7.609, 9.427, 23.801], [-8.847, 7.409, 23.801], [-7.609, 13.463, 23.801], [-8.847, 11.445, 23.801], [-10.084, 9.427, 23.801], [-11.322, 7.409, 23.801], [-10.084, 13.463, 23.801], [-11.322, 11.445, 23.801], [-12.56, 9.427, 23.801], [-13.797, 7.409, 23.801], [-12.56, 13.463, 23.801], [-13.797, 11.445, 23.801], [-15.035, 9.427, 23.801], [-16.273, 7.409, 23.801], [-15.035, 13.463, 23.801], [-16.273, 11.445, 23.801], [-0.183, 9.427, 23.801], [-0.183, 13.463, 23.801]]}, "notes_on_the_results": {"warnings": ["The ceramic's top, from which the height is taken, is at its highest O, and 0.26 Å above the bare face's. Of the atoms in its outer 1 Å, 2 of 9 O have risen by 0.22 to 0.26 Å, 1 of 9 O has sunk by 0.12 Å and 3 of 6 La have sunk by 0.18 to 0.21 Å. The rest have kept their heights within 0.1 Å."]}, "run_times": ["search of a film's placings with PET-MAD (232 atoms): 204 s on 16 vCPUs (Intel Xeon).", "r²SCAN+rVV10 relaxation of a slab, 3 runs (112 to 232 atoms): 475 to 3,327 s each on 60 vCPUs (AMD EPYC, Intel Xeon).", "r²SCAN+rVV10 relaxation of a slab, 2 runs (120 atoms): 81 to 1,426 s each on 16 vCPUs (AMD EPYC, Intel Xeon).", "r²SCAN+rVV10 levels of a slab (232 atoms): 367 s on 60 vCPUs (AMD EPYC)."]}